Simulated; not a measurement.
{"formula": "C7H8IN", "space_group": "P2_12_12_1", "property": "orbital make-up of the electronic states", "method": {"name": "r²SCAN+rVV10, with Löwdin's projections of the states", "program": "our DFT code", "known_error": "In our tests on 61 crystals, our DFT code and VASP agreed within 0.05 eV on a centre and 1 point on a share nine times in ten, but another choice of orbitals often changes a share by 10 to 60% of itself, and typically moves a centre by 0.1 eV, or by 0.3 for an early metal's d and 0.7 for a metal's p."}, "notes": ["Our DFT code projects the states on free atoms' orbitals, made orthogonal by Löwdin's method, and our own script averages over energy, so counts and shares are approximate.", "A shell's centre is the mean energy of the middle 80% of its filled states, over all its element's atoms, and its marks are the means around their 10% and 90% points. Its count includes its share of the bonds, so a formally empty shell has one too.", "What a shell has below the lowest energy that is counted, as in the 2s bands of N, O and F, is left out, so its count can be short.", "Energies are from the valence-band top, and states are counted down to −12 eV. A shell may have gaps between its marks, so its centre is a mean and needn't be a level. Weight in a distant band can pull a mark far out, and the centre too.", "The shares of the highest filled and the lowest empty state are means over any states that are degenerate with them. Those within 0.3 eV can differ, since a flatter band nearby can outweigh that state.", "The rest of the states lies in shells that aren't named, such as most elements' outer s, or in no orbital, as between the atoms.", "These states are calculated without spin–orbit coupling, which would split I 5p.", "The remaining notes are on the crystal's structure and ground state.", "In a crystal of molecules, the gap in r²SCAN+rVV10 was typically 35 to 45% narrower than by G₀W₀ in our tests."], "structure": {"cell": {"a": 5.492, "b": 8.691, "c": 15.306}, "sites": [["C", "4a", 0.0292, 0.0042, 0.4226], ["C", "4a", 0.0228, 0.6374, 0.9329], ["C", "4a", 0.0477, 0.5194, 0.3994], ["C", "4a", 0.1081, 0.5324, 0.9944], ["C", "4a", 0.1344, 0.4146, 0.3384], ["C", "4a", 0.1491, 0.6623, 0.8555], ["C", "4a", 0.1743, 0.5478, 0.4771], ["H", "4a", 0.0774, 0.1985, 0.9774], ["H", "4a", 0.0326, 0.3942, 0.2788], ["H", "4a", 0.048, 0.8811, 0.4091], ["H", "4a", 0.121, 0.0804, 0.1132], ["H", "4a", 0.0636, 0.5557, 0.1336], ["H", "4a", 0.1457, 0.1982, 0.5539], ["H", "4a", 0.2104, 0.0546, 0.4261], ["H", "4a", 0.1267, 0.6436, 0.598], ["N", "4a", 0.0953, 0.662, 0.5338], ["I", "4a", 0.0049, 0.8172, 0.7633]], "relaxed_in": "r²SCAN+rVV10", "starting_structure": "a measured one from the Crystallography Open Database"}, "values": {"filled_shells": {"C 2p": {"electrons_per_atom": 2.8, "centre_eV": -5.11, "lower_mark_eV": -9.3, "upper_mark_eV": -1.4}, "H 1s": {"electrons_per_atom": 0.6, "centre_eV": -6.09, "lower_mark_eV": -9.5, "upper_mark_eV": -3.6}, "N 2p": {"electrons_per_atom": 4.0, "centre_eV": -5.64, "lower_mark_eV": -9.1, "upper_mark_eV": -0.7}, "I 5p": {"electrons_per_atom": 4.9, "centre_eV": -2.26, "lower_mark_eV": -4.9, "upper_mark_eV": -1.1}}, "shares_within_0.3_eV_of_the_valence_band_top_percent": {"C 2p": 54, "N 2p": 28, "I 5p": 14, "H 1s": 2, "the rest": 3}, "shares_within_0.3_eV_of_the_conduction_band_bottom_percent": {"C 2p": 50, "I 5p": 22, "H 1s": 6, "N 2p": 1, "the rest": 22}, "shares_of_the_highest_filled_state_percent": {"C 2p": 53, "N 2p": 30, "I 5p": 13, "H 1s": 1, "the rest": 2}, "shares_of_the_lowest_empty_state_percent": {"C 2p": 55, "I 5p": 18, "H 1s": 5, "N 2p": 1, "the rest": 21}}, "ground_state": {"method": "r²SCAN+rVV10", "program": "our DFT code", "energy_above_hull_meV_per_atom": 202, "magnetic_order": "none"}, "notes_on_the_results": {"notes": ["The remaining notes are on the crystal's structure and ground state.", "Its volume ends 7% smaller than in the measured structure from which it began. The calculation leaves out thermal and zero-point expansion."]}, "run_times": {"this_property": ["Our DFT code, r²SCAN+rVV10 single point with density of states (68 atoms, 45 k-points, 280-point k-mesh for the density of states): 2.3 min on 16 vCPUs (AMD EPYC)."]}}